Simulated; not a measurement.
{"formula": "MgGaMoO4", "space_group": "Imma", "property": "surface energy and band edges", "of": {"face": "(1 1 0)", "terminations": ["Ga, with MgMoO4 at 1.06 Å beneath it as cut", "MgMoO4, with Ga at 1.06 Å beneath it as cut"]}, "method": {"name": "r²SCAN+U (U = 2.7 eV on Mo) on a slab, with HSE06 for the band edges that are marked so", "program": "dft"}, "notes": ["The cut breaks 5.5 Ga–O (1.86 to 1.88 Å), 5.5 Mg–O (2.08 Å) and 5.5 Mo–O (2.13 Å) bonds per nm², for the two new faces together.", "The slab's two sides differ, so its energy and stress are their means, and any pair of numbers is in the order of the terminations.", "With a U, the d or f electrons at a face may have several states, and no other was sought.", "The slab is bare and stoichiometric. A learned potential (PET-OMat) chose its cut and starting positions, from which r²SCAN+U relaxed it, with its middle held.", "The remaining notes are on the crystal's structure and ground state.", "The gap in r²SCAN+U may be too narrow, but a U on Mo or W can also open a gap in a crystal that is really a metal.", "r²SCAN+U can choose the wrong magnetic order, or give one to a crystal that really has none."], "caution": "Some of these results are doubtful; see the notes after them.", "values": {"mean_surface_energy_J_per_m2": null, "ionisation_energy_eV": null, "electron_affinity_eV": null}, "structure": {"cell": {"a": 5.904, "b": 6.056, "c": 8.593}, "sites": [["Mg", "4a", 0, 0, 0], ["Ga", "4e", 0, 0.25, 0.62], ["Mo", "4c", 0.25, 0.25, 0.25], ["O", "8h", 0, 0.004, 0.7541], ["O", "8i", 0.2413, 0.25, 0.0038]], "relaxed_in": "r²SCAN+U (U = 2.7 eV on Mo)", "starting_structure": "a calculated one from the Alexandria database", "slab": {"atoms": 140, "thickness_A": 21.1, "surface_cell": {"a": 6.03, "b": 12.06, "gamma": 89.1}}}, "ground_state": {"method": "r²SCAN+U", "program": "dft", "energy_above_hull_meV_per_atom": 0, "magnetic_order": "antiferromagnetic"}, "notes_on_the_results": {"notes": ["Those differ slightly, which adds to the error of any difference between the runs, and can by itself fail a check.", "The slab, or the cell that it's set against, may not have kept the crystal's state of spins and orbitals, since the slab has under a quarter of that cell's gap. So its figures are unreliable, and none is given as a value.", "The remaining notes are on the crystal's structure and ground state.", "A U works against bonds between atoms of Mo or W, and favours moments in their place. In this crystal, atoms of Mo or W have moments, and their polyhedra share edges or faces. Not all such neighbours really bond. But if these do, their moments, their couplings and the gap may be false, and a form with shorter bonds may be more stable. An oxide may also seem much more stable than it is: of 36 with such moments, the U lowered the energy above the hull in 28, and by over 100 meV per atom in 11."], "on_the_method": {"known_error": "None applies, since it gives no value."}}, "run_times": {"this_property": ["The learned potential PET-OMat, first guess at the structure, which DFT may not use (28 atoms): 13 s on 4 vCPUs (AMD EPYC).", "The learned potential PET-OMat, screening and relaxations of candidate slabs, 4 runs: from 84 s (at most 96 atoms, 1 face) to 6.6 min (at most 96 atoms, 7 faces) on 16 vCPUs (AMD EPYC), summing to 16 min.", "r²SCAN+U single point, 26 runs (spin-polarised): from 8 s (28 atoms, 48 k-points) to 45 min (84 atoms, 45 k-points, cell with vacuum) on 16 vCPUs, summing to 2.0 h.", "r²SCAN+U single point, 3 runs (140 atoms, 45 k-points, spin-polarised, cell with vacuum): 11 to 30 min each on 32 vCPUs (Intel Xeon), summing to 71 min.", "r²SCAN+U relaxation in a fixed cell, 11 runs (spin-polarised, cell with vacuum): from 58 s (56 atoms, 9 k-points, 8 steps) to 46 min (140 atoms, 18 k-points, 5 steps) on 16 vCPUs, summing to 1.7 h.", "r²SCAN+U single point with band energies (140 atoms, 45 k-points, bands at 17 k-points, spin-polarised, cell with vacuum): 35 min on 32 vCPUs (Intel Xeon).", "r²SCAN+U single point with band energies (28 atoms, 24 k-points, bands at 1 k-point, spin-polarised): 13 s on 4 vCPUs (AMD EPYC).", "r²SCAN+U single point with band energies, 4 runs (spin-polarised, cell with vacuum): from 6.9 min (140 atoms, 15 k-points, bands at 18 k-points) to 12 min (140 atoms, 8 k-points, bands at 18 k-points) on 16 vCPUs, summing to 33 min.", "HSE06 single point with band energies (28 atoms, 24 k-points, bands at 1 k-point, spin-polarised): 30 s on 16 vCPUs (AMD EPYC).", "PBEsol+U single point (28 atoms, 15 k-points, spin-polarised): 12 s on 4 vCPUs (AMD EPYC).", "HSE06 single point, 6 runs (spin-polarised): from 29 s (28 atoms, 24 k-points) to 35 min (84 atoms, 6 k-points, cell with vacuum) on 16 vCPUs, summing to 65 min.", "r²SCAN+U single point (140 atoms, 8 k-points, spin-polarised, cell with vacuum): 18 min on 32 vCPUs (Intel Xeon).", "Together these used 156 vCPU-hours.", "These runs were for 5 cuts of its faces together."]}}